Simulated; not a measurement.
{"title": "The residual resistivity of Rh (fcc) with Si on sites of Rh, 12.0 for each 100 of all its sites", "composition, at.%": {"Rh": 88.0, "Si": 12.0}, "the perfect crystal": "Rh (fcc), Fm-3m (225)", "series": ["The residual resistivity of Rh (fcc) with Si on sites of Rh", "The residual resistivity of Rh (fcc) with defects, about 12 for each 100 of all the crystal's sites", "The residual resistivity of metals with Si on sites of the host, about 12 for each 100 of all the crystal's sites"], "method": "The Kubo–Greenwood formula, summed by our own script on the levels and velocities of plane-wave PAW DFT in VASP 6.6.1, in r²SCAN, PBEsol and LDA, all on structures that PBEsol relaxed at 400 eV on 2×2×2 k-points. Each method has one self-consistent run on each cell, on 8 other inequivalent k-points, at 400 eV, with a Gaussian smearing of 0.1 eV and the PBE PAW datasets Si and Rh. The runs have no spin, and no moments were tried. A periodic cell conducts perfectly by itself, so each one's conductivity, as a mean over directions, was summed with an added scattering rate η of 0.1 to 0.5 eV (a Lorentzian's half width), and fitted to 1/(ρ + aη) + cη. The result is the cells' mean ρ, and the extrapolation is our own. The atoms are at rest, so it leaves out phonons, as well as grain boundaries, surfaces, spin–orbit coupling and localisation beyond the cell.", "structures found by": "Three supercells of different shapes each had 208 Rh sites. In each, 25 random Rh atoms were replaced by Si. Each cell was shaken and relaxed on the learned potential PET-MAD, and PBEsol then relaxed its atoms and its cell. The disorder is frozen in, and wasn't annealed. We didn't calculate whether the crystal would hold so much, or would hold it in this form, so a real film may instead have other defects, clusters or a second phase.", "our tests": "We compared about 680 of our results with about 3 defects for each 100 sites, in PBEsol, with the dilute limit by another method and program, which they needn't match exactly. In hosts with ample carriers, about 530 defects with no spin gave a median of 0.99 times that limit, with four fifths between 0.78 and 1.22 times, and all between 0.3 and 2.5. Another 70 weak scatterers, whose limit is under 5 µΩ·cm, gave 0.8 to 2.3 times, and 34 that were run with spin 0.2 to 1.9. In semimetals and other hosts with few carriers, 46 gave 0.1 to 3.3 times. That leaves out the cases that we call unresolved and ten whose guests lay in another place, and no larger amount was compared. The functionals share these errors, so their spread is no bound on them.", "lab check": "This method narrowly passed its lab check on crystals. r²SCAN (or PBEsol, for three with moments) was off by a factor of 1.32 on average, where our limit for passing is 1.35, against the measured residual resistivities of 21 crystals with 2 to 26% of vacancies or solutes. It gave 0.6 to 1.3 times the measured value, but 3.5 times for one nitride whose perfect crystal is unstable. It put in the right order all ten pairs that differ only in amount, and whose measured values differ by over 20%. None had interstitials or exchanged atoms, and none was of NiAl, TiN, Ru, Mo, Rh or Ir.", "results": {"r²SCAN": {"the residual resistivity, in µΩ·cm": 45.2, "the same from each cell alone, µΩ·cm": [44.2, 44.7, 46.6], "the same from η of 0.2 to 0.6 eV, µΩ·cm": 45.3, "the same for the perfect crystal, which should give zero, µΩ·cm": 0.3, "states at the Fermi level, per eV and atom": 1.1, "the perfect crystal's states there": 1.1}, "PBEsol": {"the residual resistivity, in µΩ·cm": 44.5, "the same from each cell alone, µΩ·cm": [43.7, 43.9, 45.9], "the same from η of 0.2 to 0.6 eV, µΩ·cm": 44.6, "the same for the perfect crystal, which should give zero, µΩ·cm": 0.3, "states at the Fermi level, per eV and atom": 1.1, "the perfect crystal's states there": 1.2}, "LDA": {"the residual resistivity, in µΩ·cm": 44.3, "the same from each cell alone, µΩ·cm": [43.5, 43.7, 45.6], "the same from η of 0.2 to 0.6 eV, µΩ·cm": 44.4, "the same for the perfect crystal, which should give zero, µΩ·cm": 0.3, "states at the Fermi level, per eV and atom": 1.1, "the perfect crystal's states there": 1.2}}, "the methods' range, as % of their mean": 2, "the resistivity over the number of defects for each 100 of all the sites, µΩ·cm": {"r²SCAN": 3.8, "PBEsol": 3.7, "LDA": 3.7}, "the relaxed cells, in PBEsol": {"density, g/cm³": 11.7, "the perfect crystal's density, g/cm³": 12.7, "swelling over the perfect crystal with as many sites, % by volume (unsure by 0.5 points or more)": -1.0, "the largest principal strain of any cell against the perfect crystal, at equal volumes, % (unsure by up to 2 points)": 0.7, "rms move of the atoms from their sites, Å": 0.11, "shortest and typical distance from an atom of the first element to the nearest of the second, Å": {"Si–Si": [2.7, 2.96], "Si–Rh": [2.39, 2.52], "Rh–Rh": [2.54, 2.63]}}, "the first cell": {"vectors, Å": [[3.753, -9.471, 9.392], [3.745, -7.58, -11.27], [13.104, 5.675, 0.005]], "atoms, Å": [["Si", 14.97, -13.32, -2.03], ["Si", 18.67, -9.52, -1.87], ["Si", 15.02, -11.12, 0.02], ["Si", 7.6, -5.77, -9.38], ["Si", 5.62, -9.48, -7.77], ["Si", 11.19, -3.9, -7.32], ["Si", 5.61, -11.55, -5.51], ["Si", 14.96, -5.7, -1.86], ["Si", 9.29, -13.16, 0.05], ["Si", 5.62, -7.52, -5.75], ["Si", 7.55, -9.5, -1.84], ["Si", 13.15, -9.51, 3.71], ["Si", 5.61, -5.69, -3.76], ["Si", 9.5, -3.92, -1.99], ["Si", 16.88, -3.8, 5.66], ["Si", 1.92, -3.84, -5.64], ["Si", 5.49, -3.79, -1.78], ["Si", 7.36, -1.75, -2.02], ["Si", 9.49, 0.13, -1.93], ["Si", 3.77, -7.54, 0.02], ["Si", 9.48, -1.9, 0.2], ["Si", 9.23, -7.64, 5.61], ["Si", 11.16, -5.63, 5.63], ["Si", 13.17, -3.66, 5.64], ["Si", 11.22, 3.75, 0.02], ["Rh", 16.83, -3.8, -9.39], ["Rh", 16.86, -5.71, -7.53], ["Rh", 16.88, -7.57, -5.59], ["Rh", 14.96, -11.35, -3.79], ["Rh", 16.88, -9.51, -3.7], ["Rh", 18.73, -7.63, -3.68], ["Rh", 16.78, -11.52, -1.92], ["Rh", 11.24, -5.84, -9.42], ["Rh", 12.7, -3.7, -9.27], ["Rh", 14.9, -2.03, -9.45], ["Rh", 9.32, -9.47, -7.49], ["Rh", 11.2, -7.6, -7.52], ["Rh", 13.1, -5.68, -7.51], ["Rh", 15.0, -3.79, -7.47], ["Rh", 9.33, -11.35, -5.62], ["Rh", 11.21, -9.45, -5.65], ["Rh", 13.1, -7.57, -5.63], ["Rh", 15.01, -5.69, -5.64], ["Rh", 17.25, -3.84, -5.75], ["Rh", 9.4, -13.26, -3.7], ["Rh", 11.23, -11.35, -3.74], ["Rh", 13.1, -9.46, -3.76], ["Rh", 14.99, -7.56, -3.75], ["Rh", 16.88, -5.68, -3.75], ["Rh", 9.36, -15.15, -1.84], ["Rh", 11.23, -13.36, -1.61], ["Rh", 13.1, -11.34, -1.87], ["Rh", 14.98, -9.47, -1.86], ["Rh", 16.82, -7.57, -1.86], ["Rh", 16.92, -9.51, -0.04], ["Rh", 18.74, -7.59, -0.01], ["Rh", 5.61, -7.57, -9.44], ["Rh", 9.81, -3.64, -9.39], ["Rh", 7.43, -7.61, -7.48], ["Rh", 9.37, -5.68, -7.56], ["Rh", 13.11, -1.88, -7.48], ["Rh", 14.99, -0.01, -7.47], ["Rh", 7.12, -9.56, -5.73], ["Rh", 9.31, -7.6, -5.63], ["Rh", 11.22, -5.72, -5.61], ["Rh", 13.11, -3.81, -5.64], ["Rh", 15.03, -1.91, -5.61], ["Rh", 7.49, -11.38, -3.74], ["Rh", 9.3, -9.46, -3.76], ["Rh", 11.21, -7.58, -3.73], ["Rh", 13.14, -5.69, -3.74], ["Rh", 15.03, -3.81, -3.76], ["Rh", 7.51, -13.27, -1.84], ["Rh", 9.39, -11.37, -1.86], ["Rh", 11.2, -9.45, -1.88], ["Rh", 13.14, -7.58, -1.87], ["Rh", 16.81, -3.82, -1.85], ["Rh", 7.43, -15.2, -0.04], ["Rh", 11.27, -11.32, 0.02], ["Rh", 13.1, -9.46, 0.03], ["Rh", 14.97, -7.59, 0.03], ["Rh", 16.81, -5.71, 0.02], ["Rh", 13.11, -11.36, 1.91], ["Rh", 14.98, -9.48, 1.93], ["Rh", 16.89, -7.6, 1.88], ["Rh", 3.79, -7.58, -7.52], ["Rh", 5.66, -5.61, -7.7], ["Rh", 7.53, -3.81, -7.62], ["Rh", 7.41, -5.68, -5.65], ["Rh", 9.35, -3.8, -5.63], ["Rh", 11.23, -1.91, -5.61], ["Rh", 13.14, -0.01, -5.62], ["Rh", 5.67, -9.51, -3.56], ["Rh", 7.36, -7.56, -3.86], ["Rh", 9.29, -5.68, -3.75], ["Rh", 11.23, -3.78, -3.75], ["Rh", 13.11, -1.91, -3.74], ["Rh", 15.03, 0.0, -3.78], ["Rh", 5.64, -11.37, -1.82], ["Rh", 9.31, -7.62, -1.89], ["Rh", 11.24, -5.7, -1.88], ["Rh", 13.15, -3.83, -1.88], ["Rh", 15.02, -1.91, -1.86], ["Rh", 7.5, -11.37, 0.01], ["Rh", 9.35, -9.49, 0.03], ["Rh", 11.23, -7.57, 0.03], ["Rh", 13.13, -5.7, 0.0], ["Rh", 14.97, -3.77, 0.04], ["Rh", 7.48, -13.28, 1.9], ["Rh", 9.39, -11.39, 1.87], ["Rh", 11.27, -9.46, 1.97], ["Rh", 13.1, -7.59, 1.94], ["Rh", 14.98, -5.7, 1.91], ["Rh", 16.83, -3.78, 1.88], ["Rh", 15.0, -7.6, 3.78], ["Rh", 16.88, -5.72, 3.76], ["Rh", 3.88, -5.72, -5.62], ["Rh", 5.66, -3.77, -5.66], ["Rh", 7.52, -1.91, -5.6], ["Rh", 3.89, -7.6, -3.8], ["Rh", 7.31, -3.79, -3.5], ["Rh", 9.27, -1.98, -3.61], ["Rh", 11.2, -0.06, -3.75], ["Rh", 13.16, 1.87, -3.78], ["Rh", 5.59, -7.64, -1.78], ["Rh", 7.42, -5.81, -1.89], ["Rh", 11.07, -1.9, -1.76], ["Rh", 13.13, -0.01, -1.88], ["Rh", 5.59, -9.49, 0.04], ["Rh", 7.49, -7.61, 0.02], ["Rh", 9.35, -5.69, 0.0], ["Rh", 11.25, -3.81, 0.01], ["Rh", 13.09, -1.9, -0.01], ["Rh", 15.01, -0.06, -0.02], ["Rh", 5.62, -11.38, 1.9], ["Rh", 7.5, -9.48, 1.91], ["Rh", 9.37, -7.58, 1.92], ["Rh", 11.21, -5.68, 1.92], ["Rh", 13.11, -3.82, 1.92], ["Rh", 14.99, -1.89, 1.89], ["Rh", 7.44, -11.4, 3.76], ["Rh", 9.36, -9.43, 3.79], ["Rh", 11.19, -7.51, 3.87], ["Rh", 13.07, -5.62, 3.89], ["Rh", 15.01, -3.79, 3.79], ["Rh", 13.15, -7.67, 5.6], ["Rh", 15.07, -5.7, 5.62], ["Rh", 3.8, -3.8, -3.77], ["Rh", 5.61, -1.85, -3.77], ["Rh", 7.58, -0.04, -3.82], ["Rh", 3.84, -5.66, -1.94], ["Rh", 11.22, 1.93, -1.88], ["Rh", 13.1, 3.78, -1.85], ["Rh", 5.65, -5.67, 0.0], ["Rh", 7.7, -3.59, -0.42], ["Rh", 11.2, 0.02, -0.01], ["Rh", 13.1, 1.9, 0.0], ["Rh", 5.58, -7.58, 1.86], ["Rh", 7.49, -5.66, 1.87], ["Rh", 9.33, -3.77, 1.84], ["Rh", 11.26, -1.89, 1.89], ["Rh", 13.11, 0.02, 1.87], ["Rh", 5.58, -9.48, 3.76], ["Rh", 7.48, -7.55, 3.77], ["Rh", 9.37, -5.69, 3.84], ["Rh", 11.24, -3.79, 3.8], ["Rh", 13.13, -1.92, 3.82], ["Rh", 14.98, 0.0, 3.78], ["Rh", 5.6, -11.35, 5.64], ["Rh", 7.47, -9.47, 5.64], ["Rh", 15.02, -1.91, 5.67], ["Rh", 11.16, -7.54, 7.33], ["Rh", 13.03, -5.64, 7.24], ["Rh", 14.99, -3.82, 7.5], ["Rh", 1.89, -3.82, -1.88], ["Rh", 3.76, -1.91, -1.89], ["Rh", 5.6, 0.05, -1.9], ["Rh", 3.76, -3.8, 0.0], ["Rh", 5.67, -1.9, -0.07], ["Rh", 7.76, -0.14, -0.26], ["Rh", 9.33, 2.08, -0.02], ["Rh", 3.76, -5.69, 1.86], ["Rh", 5.64, -3.77, 1.84], ["Rh", 7.49, -1.89, 1.83], ["Rh", 9.38, 0.02, 1.87], ["Rh", 11.2, 1.97, 1.86], ["Rh", 3.76, -7.57, 3.78], ["Rh", 5.63, -5.68, 3.74], ["Rh", 7.48, -3.78, 3.73], ["Rh", 9.36, -1.89, 3.74], ["Rh", 11.26, -0.03, 3.76], ["Rh", 5.6, -7.59, 5.66], ["Rh", 7.47, -5.65, 5.65], ["Rh", 9.34, -3.77, 5.64], ["Rh", 11.24, -1.9, 5.64], ["Rh", 5.58, -9.47, 7.51], ["Rh", 7.5, -7.55, 7.53], ["Rh", 9.36, -5.66, 7.51], ["Rh", 1.89, -1.9, -0.02], ["Rh", 3.76, 0.01, -0.01], ["Rh", 5.67, 1.93, 0.0], ["Rh", 1.88, -3.81, 1.89], ["Rh", 3.74, -1.9, 1.88], ["Rh", 5.61, 0.0, 1.85], ["Rh", 3.75, -3.81, 3.73], ["Rh", 3.76, -5.66, 5.66], ["Rh", 3.74, -7.59, 7.55], ["Rh", 16.81, -3.82, 9.39]]}, "run_times": ["relaxations with the learned potential PET-MAD, and not DFT, 4 runs (208 atoms): 39 to 83 s each on 4 vCPUs (AMD EPYC).", "PBEsol relaxation, in VASP, 5 runs (208 atoms): 1,281 to 7,899 s each on 32 vCPUs (AMD EPYC, Intel Xeon).", "r²SCAN single point with optical matrix elements, in VASP, 6 runs (208 atoms): 2,583 to 6,599 s each on 32 vCPUs (AMD EPYC).", "PBEsol single point with optical matrix elements, in VASP, 6 runs (208 atoms): 1,540 to 3,813 s each on 32 vCPUs (AMD EPYC, Intel Xeon).", "LDA single point with optical matrix elements, in VASP, 6 runs (208 atoms): 1,987 to 4,524 s each on 32 vCPUs (AMD EPYC, Intel Xeon)."]}